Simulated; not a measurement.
{"title": "On β-Si₃N₄(0001) with 6.0 F and 6.0 NH per nm², one Si atom takes 1 acnac in exchange for the surface's halide", "sort": "ligand exchange", "process": "A model of a step in thermal atomic layer etching. Materials and reagents are varied systematically, so this pair needn't be a known or workable etch.", "surface": "β-Si₃N₄(0001) with 6.0 F and 6.0 NH per nm². The reacting atom is one of the top Si atoms, chosen for its bonds to F. It starts with 3 N and 1 F as neighbours, of which 1 F is terminal.", "notation": "Each energy is that of its equation's right side less the left, so it's negative where energy is released. What isn't in square brackets is a gas. acnac is 4-iminopent-2-en-2-olate.", "series": [{"series": "On fluorides and fluorinated surfaces, a metal atom takes 1 acnac in exchange for the surface's halide", "what_changes": "the surface", "here": "β-Si₃N₄(0001) with 6.0 F and 6.0 NH per nm²"}, {"series": "On β-Si₃N₄(0001) with 6.0 F and 6.0 NH per nm², one Si atom takes 1 of an anionic ligand in exchange for the surface's halide", "what_changes": "the ligand", "here": "acnac"}], "method": {"slab": "The slab was cut from the bulk crystal, with five atomic planes. Its lowest layers are held at the bulk's places, and their cut bonds are capped with H. Its top was annealed with the learned potential PET-MAD-S 1.6, and r²SCAN+rVV10 then chose among several forms. For this record DFT relaxed all but the 60 held atoms of the slab's 141 (Si₄₅N₆₀H₂₇F₉), in a periodic cell of 13.16 by 13.16 Å at 120° (1.50 nm²) that is 27.5 Å high.", "dft": "Plane-wave PAW DFT in our DFT code, with a cutoff of 570 eV (around which the plane waves fade out), the Γ point alone, Gaussian smearing of 0.02 eV and a dipole correction. Each gas is one molecule in a box, at the same cutoff. Structures were converged on r²SCAN+rVV10's own forces, to 0.03 eV/Å unless a doubt says otherwise, by our optimiser, in which a learned potential only chooses the next point. Each energy is then a single point with a search for lower electronic states, magnetic ones included. The values in HSE06-D3(BJ), rev-vdW-DF2, RPBE and ωB97M-V are such single points on r²SCAN+rVV10's structures, and not those methods' own minima or saddles. RPBE has no dispersion term, so can put a state that dispersion binds, as it does a large adsorbed molecule, far too high.", "search": "Each changed surface was searched with the potential PET-MAD-S 1.6, learned from r²SCAN without spin, with D3(BJ) added, in 144 relaxations from random starts, short hot dynamics, ligands placed anew and hops of anions. Only forms in which every ligand is whole and bonded to the reacting atom, and no other metal atom has moved by over 1.6 Å, were counted. None was counted in which a bridge between two other Si has opened. Molecules' shapes and spins were searched with the learned potential OrbMol-v2. DFT relaxed the lowest one or few of each, and its own lowest is given. A lower form may exist."}, "known_errors": ["This sort missed our check against the temperatures at which chlorosilanes and TiCl₄ begin to etch fluoride powders, which tests only an order. Over 17 cases, the energy of an atom's whole removal from one flat face in r²SCAN+rVV10 put 28 of 38 like pairs (74%) in the measured order, where the mark was 75% and chance gives 50%. Those cases rest on seven slabs, and no other ligand or sort of surface was tested.", "A search with twice the effort and another seed led DFT to a form of one of the changed surfaces over 0.1 eV lower in 11 of 46 repeated cases (by up to 1.33 eV). Those repeats were made without any deeper search. On halides, slabs with 1.5 to 2.1 times the atoms changed 12 cases' energies by 0.076 eV on average (2.1% of their mean size), and by at most 0.22. VASP, on the same structures and where it found the same total moments, changed 26 cases' energies by 0.035 eV on average (1.3% of their mean size), and by at most 0.18. A finer k-mesh changed 24 cases' energies by 0.007 eV on average (0.2% of their mean size), and by at most 0.08.", "With two or more ligands on the atom, one search alone can miss a far lower form. ", "Molecules and crystals passed our check of the changes between like cases, against measured or tabulated enthalpies, which include the vibrations that these energies lack. r²SCAN+rVV10's mean errors, with their shares of the enthalpies' mean size, were 0.17 eV (5%) for 19 sublimations of halides, 0.10 eV (9%) for 13 gaseous dimers and adducts, 0.31 eV (33%) for 9 gas reactions that each exchange two to four F for Cl (half of it from InF₃ alone) and 0.33 eV (35%) for 4 reactions that form gaseous acetylacetonates. In the first two groups its values mostly lie above the enthalpies. On r²SCAN+rVV10's structures the four shares were 4, 8, 50 and 52% in HSE06-D3(BJ); 11, 10, 39 and 46% in rev-vdW-DF2; 43, 42, 41 and 53% in RPBE; 4, 5, 35 and 24% in ωB97M-V.", "Energies are electronic ones, extrapolated to no smearing, with no zero-point, thermal or entropy terms and no spin–orbit coupling. They hold for this slab and coverage, and the slab's size wasn't varied for this case.", "These are differences between minima. No barrier was calculated, nor any decomposition of the ligands, and each gas is the one written molecule, though some would condense or form larger ones."], "values": [{"quantity": "energy to take up the last ligand from its acid", "definition": "[the starting surface] + Hacnac → [the surface with 1 acnac on its Si atom and 1 F fewer] + HF", "eV": {"r²SCAN+rVV10": 0.69, "HSE06-D3(BJ)": 0.56, "rev-vdW-DF2": 0.7, "RPBE": 1.66, "ωB97M-V": 0.59}, "agreement": "The 4 methods with dispersion agree on the sign, and span 0.14 eV, or 20% of r²SCAN+rVV10's value. RPBE, without dispersion, has the same sign as r²SCAN+rVV10."}], "states": {"about": "All of these are r²SCAN+rVV10's, unless a key names another method. An atom's number is its place in the cell, and a bonded neighbour is any atom within about 1.3 times the sum of the covalent radii. A slab's gap and edges are those of the whole thin slab at its k-points, surface states and underside included, so they aren't the material's own. The dipole is the whole cell's, and is positive where its positive end is on top. Numbers differ from state to state. Positions are those of the reacting atom, its ligands and their bonded neighbours, or of the atoms around a vacancy, with the vacuum along +z.", "each": [{"state": "the starting surface", "formula": "Si₄₅N₆₀H₂₇F₉", "bonded_neighbours_Å": {"Si85": "F133 1.59, N99 1.69, N94 1.71, N79 1.72"}, "bonds_that_tie_it_to_the_surface_Å": {"Si85": [1.69, 1.71, 1.72]}, "bader_charges_e": {"Si85": 3.27}, "gap_eV": {"r²SCAN+rVV10": 4.66, "HSE06-D3(BJ)": 5.05}, "band_edges_from_the_vacuum_eV": {"r²SCAN+rVV10": {"highest_filled": -6.26, "lowest_empty": -1.6}, "HSE06-D3(BJ)": {"highest_filled": -6.92, "lowest_empty": -1.87}}, "dipole_e_Å": -0.94, "positions_Å": "N79 2.00 1.40 11.54; Si85 1.55 2.22 12.98; N94 2.19 3.80 13.13; N99 -0.14 2.35 12.94; F133 2.05 1.40 14.25"}, {"state": "the surface with 1 acnac on its Si atom and 1 F fewer", "formula": "Si₄₅C₅H₃₅N₆₁OF₈", "other_starts_relaxed_by_dft_lie_higher_by_eV": [0.38], "bonded_neighbours_Å": {"Si85": "N99 1.70, N94 1.73, N79 1.74, N147 1.74"}, "bonds_that_tie_it_to_the_surface_Å": {"Si85": [1.7, 1.73, 1.74]}, "ligands'_bonds_to_metal_atoms_Å": ["acnac: N147–Si85 1.74"], "rise_from_its_starting_place_Å": 0.05, "bader_charges_e": {"Si85": 3.23, "O141": -1.22, "N147": -1.65, "sum over the ligands": -0.8}, "gap_eV": {"r²SCAN+rVV10": 3.67, "HSE06-D3(BJ)": 4.51}, "band_edges_from_the_vacuum_eV": {"r²SCAN+rVV10": {"highest_filled": -5.72, "lowest_empty": -2.05}, "HSE06-D3(BJ)": {"highest_filled": -6.2, "lowest_empty": -1.69}}, "dipole_e_Å": -0.53, "positions_Å": "N79 1.98 1.39 11.56; Si85 1.55 2.20 13.03; N94 2.20 3.79 13.11; N99 -0.15 2.34 12.96; O141 4.46 0.08 14.93; C142 3.89 -0.38 15.95; C143 4.66 -1.27 16.89; C144 2.53 -0.10 16.27; C145 1.70 0.70 15.50; C146 0.26 0.84 15.84; N147 2.18 1.35 14.41; H148 4.79 -0.76 17.85; H149 4.12 -2.19 17.08; H150 5.64 -1.50 16.46; H151 2.11 -0.56 17.15; H152 0.04 0.36 16.79; H153 -0.03 1.89 15.90; H154 -0.34 0.38 15.06; H155 3.18 1.13 14.33"}, {"state": "Hacnac", "formula": "C₅H₉NO", "bonded_neighbours_Å": {"H1": "N8 1.02"}, "bader_charges_e": {"H1": 0.51, "O2": -1.21, "N8": -1.28}}, {"state": "HF", "formula": "HF", "bonded_neighbours_Å": {"H1": "F2 0.92"}, "bader_charges_e": {"H1": 0.72, "F2": -0.72}}]}, "notes_on_the_results": {"doubts": ["The crystal's own narrow channels run straight through the slab, to its held back. Its lowest empty level lies at its back."]}, "run_times": ["r²SCAN+rVV10 relaxation in our DFT code, with the learned potential PET-MAD choosing the steps, 3 runs (141 to 155 atoms): 50 to 96 s each on 16 vCPUs (AMD EPYC, Intel Xeon).", "r²SCAN+rVV10 single point in our DFT code, with a search for lower electronic states, 3 runs (141 to 155 atoms): 74 to 156 s each on 16 vCPUs (AMD EPYC, Intel Xeon).", "search for low forms with the learned potential PET-MAD and D3(BJ) (141 atoms): 2,377 s on 32 vCPUs (Intel Xeon).", "rev-vdW-DF2 single point in our DFT code, with a search for lower electronic states, 2 runs (141 to 155 atoms): 42 to 77 s each on 16 vCPUs (AMD EPYC).", "RPBE single point in our DFT code, with a search for lower electronic states, 2 runs (141 to 155 atoms): 34 to 118 s each on 16 vCPUs (AMD EPYC, Intel Xeon).", "HSE06-D3(BJ) single point in our DFT code, with a search for lower electronic states (141 atoms): 18 s on one H200.", "ωB97M-V single point in our DFT code, with a search for lower electronic states (141 atoms): 32 s on one H200.", "search for low forms with the learned potential PET-MAD and D3(BJ) (155 atoms): 1,604 s on 16 vCPUs (Intel Xeon).", "HSE06-D3(BJ) single point in our DFT code, with a search for lower electronic states (155 atoms): 256 s on 16 vCPUs (AMD EPYC).", "ωB97M-V single point in our DFT code, with a search for lower electronic states (155 atoms): 2,095 s on 16 vCPUs (Intel Xeon).", "search for a molecule's low forms with the learned potential OrbMol-v2, 2 runs (2 to 16 atoms): 16 to 68 s each on 8 vCPUs (AMD EPYC, Intel Xeon).", "r²SCAN+rVV10 relaxation of a molecule in our DFT code, with the learned potential OrbMol-v2 choosing the steps, 2 runs (2 to 16 atoms): 12 to 30 s each on 16 vCPUs (AMD EPYC).", "r²SCAN+rVV10 single point of a molecule in our DFT code, with a search for lower electronic states, 2 runs (2 to 16 atoms): 32 to 53 s each on 8 vCPUs (AMD EPYC).", "rev-vdW-DF2 single point of a molecule in our DFT code, with a search for lower electronic states, 2 runs (2 to 16 atoms): 18 to 33 s each on 8 vCPUs (AMD EPYC).", "RPBE single point of a molecule in our DFT code, with a search for lower electronic states, 2 runs (2 to 16 atoms): 9 to 18 s each on 8 vCPUs (AMD EPYC).", "HSE06-D3(BJ) single point of a molecule in our DFT code, with a search for lower electronic states (16 atoms): 19 s on one H200.", "ωB97M-V single point of a molecule in our DFT code, with a search for lower electronic states (16 atoms): 20 s on one H200.", "HSE06-D3(BJ) single point of a molecule in our DFT code, with a search for lower electronic states (2 atoms): 19 s on 8 vCPUs (AMD EPYC).", "ωB97M-V single point of a molecule in our DFT code, with a search for lower electronic states (2 atoms): 66 s on 8 vCPUs (AMD EPYC)."]}